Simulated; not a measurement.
{"formula": "La4SnBiO", "space_group": "Cmcm", "property": "a calculation that gave no result", "of": {"calculation": "magnetocrystalline anisotropy", "settings": {"functional": "r2SCAN", "self-consistent": false}}, "method": {"name": "magnetocrystalline anisotropy, for the crystal as relaxed in r²SCAN+rVV10", "program": "dft"}, "notes": ["The remaining notes are on the crystal's structure and ground state.", "r²SCAN+rVV10 can give a metal moments that are too large, or that the real one lacks, and can choose the wrong order."], "structure": {"cell": {"a": 6.743, "b": 18.399, "c": 6.693}, "sites": [["La", "4c", 0, 0.0656, 0.25], ["La", "4c", 0, 0.4213, 0.25], ["La", "8d", 0.25, 0.25, 0], ["Sn", "4c", 0, 0.886, 0.25], ["Bi", "4c", 0, 0.611, 0.25], ["O", "4c", 0, 0.2925, 0.25]], "relaxed_in": "r²SCAN+rVV10", "starting_structure": "a calculated one from the Alexandria database"}, "ground_state": {"method": "r²SCAN+rVV10", "program": "dft", "energy_above_hull_meV_per_atom": 37, "magnetic_order": "ferromagnetic"}, "notes_on_the_results": {"notes": ["The anisotropy is not settled, since the spins' response to spin–orbit coupling could not be solved."]}, "run_times": {"this_calculation": ["r²SCAN single point with force-theorem magnetic anisotropy, stopped by an error (14 atoms, 100 k-points, spin-polarised): 90 s on 16 vCPUs (AMD EPYC)."]}}